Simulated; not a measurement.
{"formula": "Pd6Ag5S", "space_group": "Immm", "property": "optical response and colour of a metal", "method": {"name": "r²SCAN", "program": "dft", "known_error": "In our tests on 21 metals, its reflectance near 633 nm missed the measured one by 4 percentage points in the median, but by 19 to 28 in copper, TiN and AuAl₂, and in an earlier test by 38 in VN."}, "notes": ["The spectrum is that of independent particles, without local fields or spin–orbit coupling. The free electrons' damping isn't calculated, but taken as 0.1 eV. The transitions between bands are smeared by 0.1 eV, and their lifetimes, which would smooth peaks and dips, are left out.", "A reflectance is a flat surface's at normal incidence, and the colour is that of its mirror reflection in daylight. They and ε are means over polarisations. The film is free-standing and has that mean ε, and the sunlight is AM1.5G. The sphere is far smaller than the wavelength, and a value for a range is a mean over photon energy.", "r²SCAN puts the filled d bands of Ag too high, so any transitions from them begin too low, in a true metal by some tenths of an eV.", "The lowest plasmon is taken as the first energy at which ε₁ rises through zero with an ε₂ under 2, or under 5 if that zero is sharp."], "values": {"unscreened_plasma_energy_of_free_electrons_eV": 3.28, "least_unscreened_plasma_energy_over_polarisations_eV": 3.01, "polarisation_of_plasmon_and_onset": "along a", "lowest_plasmon_eV": null, "interband_onset_eV": null, "reflectance_percent": {"450 nm": 50, "550 nm": 54, "633 nm": 59, "650 nm": 60}, "permittivity_at_633_nm": {"ε1": -5.9, "ε2": 18}, "interband_ε2": {"0.5 eV": 74, "0.75 eV": 57, "1 eV": 39, "1.25 eV": 30, "1.5 eV": 25, "2 eV": 17, "3 eV": 11, "5 eV": 5.3}, "plasmonic_quality_−ε1/ε2_at_633_nm": 0.33, "colour_CIELAB": {"L*": 79, "a*": 1, "b*": 5, "C*": 5}, "sunlight_absorbed_by_an_opaque_piece_percent": 40, "daylight_through_a_10_nm_film_percent": 28, "width_of_hyperbolic_range_eV": 0.0, "absorption_of_a_small_sphere_in_water_um2_per_um3": {"400 to 700 nm": 20, "700 to 1350 nm": 5.1}, "mean_interband_ε2_from_800_to_2500_nm": 43}, "structure": {"cell": {"a": 4.377, "b": 6.941, "c": 12.532}, "sites": [["Pd", "4g", 0, 0.2972, 0], ["Pd", "8l", 0, 0.2151, 0.3501], ["Ag", "2b", 0, 0.5, 0.5], ["Ag", "4i", 0, 0, 0.1525], ["Ag", "4j", 0.5, 0, 0.2975], ["S", "2c", 0.5, 0.5, 0]], "relaxed_in": "r²SCAN", "starting_structure": "a guess, made by putting other elements into a known structure and scaling its cell"}, "ground_state": {"method": "r²SCAN", "program": "dft", "energy_above_hull_meV_per_atom": 48, "magnetic_order": "none"}, "notes_on_the_results": {"notes": ["The free electrons' plasma energy is 3.28 eV (3.6 along a, 3.2 along b and 3.0 along c). The plasmon is given for light polarised along a, where the crystal conducts best. That polarisation's ε₁ first rises through zero at 6.28 eV, but with an ε₂ of 3.3 that is too damped to count as a plasmon. With such a loss a zero counts only if its width is under a fifth of its energy, and this one's width is 4.21 eV. That polarisation has no plasmon up to 24 eV.", "For light polarised along a, the ε₂ of the transitions between bands is already over 1 at 0.3 eV, the lowest energy that is looked at, so no onset is given.", "At 633 nm, depending on the polarisation, it reflects 56% along a, 60% along b and 61% along c, a contrast of 5 points.", "The absorption of a small sphere of it in water has no strong, clear peak between 0.5 and 5 eV, but rises to 82 μm² per μm³ by 5 eV. The sphere's plasmon needs ε₁ near −3.5 and a small ε₂.", "From 6.28 eV to 7.13 eV, ε₁ is negative for one polarisation and positive for another, and that is the widest of several such stretches. But to count as hyperbolic it has to be larger in size than ε₂ in both, and no such range is 0.05 eV wide. Within that stretch it comes nearest at 6.48 eV, where ε is 0.26 + 3.2i along a, −0.06 + 3.4i along b and −0.30 + 3.5i along c."]}, "run_times": {"this_property": ["r²SCAN single point with independent-particle optics (12 atoms, 320 k-points, 160-point k-mesh for the optics, 194 bands, k·p interpolation between the k-points): 6.1 min on 4 vCPUs (Intel Xeon)."]}}